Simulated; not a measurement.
{"formula": "MgCuAgAu", "space_group": "P4/nmm", "property": "Mössbauer parameters", "of": {"nucleus": "197Au"}, "method": {"name": "r²SCAN", "program": "dft", "known_error": "Those of linear gold(I) were 11 to 38% too small, and those of square-planar gold(III) up to 1.9 mm/s off, most of all where the measured one is near zero."}, "notes": ["Spin–orbit coupling is left out, which can move the gradients at and beside Au. In our tests it moved some heavy elements' by next to nothing, and Bi's in Bi₂Se₃ by over half.", "The line was fitted to shifts from −1.47 to +2.45 mm/s, so one outside that range may be further off."], "structure": {"origin_choice": 2, "cell": {"a": 3.994, "c": 7.965}, "sites": [["Mg", "2c", 0.25, 0.25, 0.235], ["Cu", "2a", 0.75, 0.25, 0], ["Ag", "2b", 0.75, 0.25, 0.5], ["Au", "2c", 0.25, 0.25, 0.7767]], "relaxed_in": "r²SCAN", "starting_structure": "a calculated one from the Alexandria database"}, "values": {"sites": {"Au": {"isomer_shift_mm_per_s": null, "quadrupole_splitting_mm_per_s": -1.08, "Vzz_1e21_V_per_m2": -10.2, "asymmetry": 0, "Vzz_axis": "along c"}}}, "ground_state": {"method": "r²SCAN", "program": "dft", "energy_above_hull_meV_per_atom": 66, "magnetic_order": "none"}, "notes_on_the_results": {"notes": ["The parameters are for atoms at rest. Velocities are for the γ ray of 77.3 keV. The splitting has the sign of eQVzz, for the ground level's tabulated quadrupole moment Q of +547 mb (Stone, IAEA, INDC(NDS)-0833, 2021).", "At Au the isomer shift comes out as +3.35 mm/s.", "By Löwdin's projections in the DFT code, Au's d orbitals hold 9.80 electrons, and dxy + dx²−y² − (dxz + dyz)/2 − dz² is +0.01, with z along the axis of Vzz. These counts move charge from anions to cations, so they compare only between sites with like neighbours, and to about 0.03 electron. A positive imbalance makes Vzz more positive, but uneven p orbitals, which aren't counted, often outweigh it.", "The isomer shift is against a source in Pt, from the density at the nucleus by a straight line that is fitted to the measured shifts of 12 sites. It misses those by nearly a fifth of their range, so the shift isn't given as a value."]}, "run_times": {"this_property": ["r²SCAN single point with electric field gradients (8 atoms, 3,150 k-points): 2.2 min on 4 vCPUs (Intel Xeon).", "r²SCAN single point with electric field gradients on a coarser k-mesh as a check (8 atoms, 1,440 k-points): 79 s on 4 vCPUs (Intel Xeon).", "r²SCAN single point (8 atoms, 648 k-points): 30 s on 4 vCPUs (Intel Xeon).", "Together these used 16 vCPU-minutes."]}}